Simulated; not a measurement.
{"formula": "NH4V(NH3)O(PO4)", "space_group": "P2_1", "property": "magnetic ground state among collinear orders", "method": {"name": "r²SCAN+U+rVV10 (U = 1 eV on V)", "program": "dft", "known_error": "On oxides and halides with a U in our tests, it told rightly whether a magnet has a net moment or is an antiferromagnet in 158 of 184, missed measured ordered moments by 0.3 μB on average, and gave an order to 10 of 11 that really have none. Its competing phases and elements may have used one too. Put on one zero, their energies agreed within 0.13 meV per atom in nine of ten, but about one magnetic run in fifty ended in another state."}, "notes": ["The moments are spins alone, and a site's is that within a sphere whose radius is about 0.4 of its atom's shortest bond.", "A label such as O4 counts that element's sites, in the structure's order.", "A U can give moments to a compound with one d electron that really has none, as it does the metal SrVO₃, and VO₂, whose ions really pair."], "caution": "Some of these results are doubtful; see the notes after them.", "structure": {"cell": {"a": 6.727, "b": 4.869, "c": 8.317, "beta": 90.2}, "sites": [["V", "2a", 0.1472, 0, 0.3364], ["P", "2a", 0.1293, 0.9547, 0.7242], ["O", "2a", 0.0323, 0.2818, 0.1894], ["O", "2a", 0.0782, 0.2606, 0.7258], ["O", "2a", 0.1215, 0.8321, 0.5499], ["O", "2a", 0.3283, 0.8575, 0.245], ["O", "2a", 0.3334, 0.9151, 0.7991], ["N", "2a", 0.3351, 0.3103, 0.4396], ["N", "2a", 0.3333, 0.4347, 0.9837], ["H", "2a", 0.2052, 0.4074, 0.0502], ["H", "2a", 0.2607, 0.4808, 0.4775], ["H", "2a", 0.3243, 0.6134, 0.9163], ["H", "2a", 0.3479, 0.2727, 0.9058], ["H", "2a", 0.437, 0.3674, 0.3546], ["H", "2a", 0.4135, 0.2435, 0.537], ["H", "2a", 0.4523, 0.4432, 0.0611]], "relaxed_in": "r²SCAN+U+rVV10 (U = 1 eV on V)", "starting_structure": "a calculated one from the Materials Project"}, "values": {"magnetic_order": "ferromagnetic", "kind_of_order_is_decided_in_this_method": false, "net_moment_μB_per_formula_unit": 1.0, "magnetisation_T": 0.086, "site_moments_μB": {"V": 0.71, "O4": -0.11}, "list_of_orders": [{"order": "parallel spins", "energy_meV_per_magnetic_atom": 0}, {"order": "spins opposed in none of the V–V pairs at 4.16 Å, none at 5.98 Å and all at 6.41 Å", "energy_meV_per_magnetic_atom": 0.0}, {"order": "spins opposed in none of the V–V pairs at 4.16 Å, all at 5.98 Å and none at 6.41 Å", "energy_meV_per_magnetic_atom": 0.0}, {"order": "spins opposed in none of the V–V pairs at 4.16 Å, all at 5.98 Å and all at 6.41 Å", "energy_meV_per_magnetic_atom": 0.0}, {"order": "spins opposed in all of the V–V pairs at 4.16 Å, all at 5.98 Å and none at 6.41 Å", "energy_meV_per_magnetic_atom": 0.3}]}, "ground_state": {"method": "r²SCAN+U+rVV10", "program": "dft", "energy_above_hull_meV_per_atom": 0}, "notes_on_the_results": {"notes": ["By their coarse meshes of k-points, the list's energies can be several meV off.", "The lowest orders that were compared lie within 1 meV per magnetic atom of each other, so in this method the crystal would order only below about 10 K, if at all, unless other pairs of spins couple more strongly.", "The magnetic order is undecided, since the lowest states are too close to rank with confidence. One of them has opposed spins and no net moment, and the values are for another.", "This is the lowest state found from 11 collinear starts. The list's distances and energies, per V, are from rougher runs with fewer k-points, on the structure relaxed from parallel spins. With the full k-points, and relaxed only where that promised a gain, the best other state lies within 0.1 meV per V of it. In the rougher runs, an opposed order at +0.3 meV per V has a gap in r²SCAN+U+rVV10 that is 0.07 eV wider than parallel spins'. The list leaves out further states, from +0.3 up.", "The electrons with a U may settle in several states, and this is the lowest that a search found in this cell."]}}